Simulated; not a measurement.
{"formula": "Pd5Sn2", "space_group": "Ibam", "property": "orbital make-up of the electronic states", "method": {"name": "r²SCAN, with Löwdin's projections of the states", "program": "our DFT code", "known_error": "In our tests on 61 crystals, our DFT code and VASP agreed within 0.05 eV on a centre and 1 point on a share nine times in ten, but another choice of orbitals often changes a share by 10 to 60% of itself, and typically moves a centre by 0.1 eV, or by 0.3 for an early metal's d and 0.7 for a metal's p."}, "notes": ["Our DFT code projects the states on free atoms' orbitals, made orthogonal by Löwdin's method, and our own script averages over energy, so counts and shares are approximate.", "A shell's centre is the mean energy of the middle 80% of its filled states, over all its element's atoms, and its marks are the means around their 10% and 90% points. Its count includes its share of the bonds, so a formally empty shell has one too.", "Energies are from the Fermi level, and states are counted down to −12 eV, or −17 for Sn 5s and Sn 5p. A shell may have gaps between its marks, so its centre is a mean and needn't be a level. Weight in a distant band can pull a mark far out, and the centre too.", "Densities of states are of both spins, and are converged to about 5%, except beside narrow peaks and in dips. Those at the Fermi level are averaged over about 0.1 eV, so beside a steep edge they take in its tail.", "The rest of the states lies in shells that aren't named, such as most elements' outer s, or in no orbital, as between the atoms. Most metals' empty p shells aren't projected on, so their neighbours' counts and shares take in part of that weight.", "These states are calculated without spin–orbit coupling, which would split Sn 5p."], "values": {"filled_shells": {"Pd 4d": {"electrons_per_atom": 9.4, "centre_eV": -2.98, "lower_mark_eV": -4.8, "upper_mark_eV": -1.4}, "Sn 5s": {"electrons_per_atom": 1.4, "centre_eV": -8.09, "lower_mark_eV": -9.5, "upper_mark_eV": -2.1}, "Sn 5p": {"electrons_per_atom": 2.5, "centre_eV": -3.92, "lower_mark_eV": -5.7, "upper_mark_eV": -0.8}}, "states_at_the_fermi_level_per_eV_per_atom": 0.41, "mean_states_per_eV_per_atom_in_ranges_from_the_fermi_level": {"−1.5 to 0 eV": 0.67, "−0.3 to 0 eV": 0.37, "0 to 0.3 eV": 0.34, "0 to 1.5 eV": 0.34}, "shares_at_the_fermi_level_percent": {"Pd 4d": 49, "Sn 5p": 32, "Sn 5s": 7, "the rest": 13}, "states_at_the_fermi_level_per_eV_per_atom_of_its_element": {"Pd 4d": 0.28, "Sn 5s": 0.095, "Sn 5p": 0.46}}, "structure": {"cell": {"a": 6.546, "b": 12.609, "c": 5.69}, "sites": [["Pd", "4a", 0, 0, 0.25], ["Pd", "8g", 0, 0.2303, 0.25], ["Pd", "8j", 0.1852, 0.4007, 0], ["Sn", "8j", 0.2215, 0.6191, 0]], "relaxed_in": "r²SCAN", "starting_structure": "a calculated one from the Alexandria database"}, "ground_state": {"method": "r²SCAN", "program": "our DFT code", "energy_above_hull_meV_per_atom": 16, "magnetic_order": "none"}, "notes_on_the_results": {"notes": ["Within 1.5 eV of the Fermi level the density of states, per eV and atom and averaged over about 0.1 eV, is highest (1.36) at the lower end of that range. Within 1.5 eV of the Fermi level it is lowest (0.29) at +1.30 eV."]}, "run_times": {"this_property": ["Our DFT code, r²SCAN single point with density of states (14 atoms, 7×7×7 k-mesh, 13×13×13 k-mesh for the density of states): 58 s on 16 vCPUs (AMD EPYC)."]}}